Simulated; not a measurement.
{"formula": "Zr2Ru3Ga2", "space_group": "C2/m", "property": "Bader charges", "method": {"name": "r²SCAN, with Bader's analysis of the density", "program": "our DFT code", "known_error": "In our tests on over 100 crystals, our DFT code's and VASP's mean charges of an element differed by 0.01 e in the median, and by about 0.3 e at most, in perchlorates, where our DFT code's match a calculation with all the electrons."}, "notes": ["Sites are numbered by element in the order of the structure's list, and are given only where an element's atoms differ by 0.05 e or more.", "A Bader charge is not an oxidation state: in a salt it's usually smaller, and in an alloy it also counts how the atoms share the space.", "Our own script averages the atoms' charges, and gives any maximum of the density on a bond between two like atoms of a non-metal or metalloid to those atoms.", "Electrons between the atoms, as in an electride, count as an atom's unless the density has a maximum there."], "values": {"mean_charges_e": {"Zr": 1.59, "Ru": -1.09, "Ga": 0.04}, "charges_of_unlike_sites_e": {"Ru1": -1.02, "Ru2": -1.12}, "mean_basin_volumes_Å3": {"Zr": 13.1, "Ru": 19.7, "Ga": 14.5}}, "structure": {"cell": {"a": 7.904, "b": 4.515, "c": 7.479, "beta": 120.97}, "sites": [["Zr", "4i", 0.2501, 0, 0.8338], ["Ru", "2a", 0, 0, 0], ["Ru", "4i", 0.4692, 0, 0.2771], ["Ga", "4i", 0.1952, 0, 0.3906]], "relaxed_in": "r²SCAN", "starting_structure": "a calculated one from the Alexandria database"}, "ground_state": {"method": "r²SCAN", "program": "our DFT code", "energy_above_hull_meV_per_atom": 85, "magnetic_order": "none"}, "run_times": {"this_property": ["Our DFT code, r²SCAN single point with Bader charges (7 atoms, 768 k-points): 35 s on 4 vCPUs (AMD EPYC)."]}}